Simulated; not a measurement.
{"formula": "Cr(BF4)2", "space_group": "C2/c", "property": "relaxed structure and formation energy", "method": {"name": "r²SCAN+U (U = 1 eV on Cr)", "program": "dft", "known_error": "On oxides and halides with a U in our tests, it missed measured formation enthalpies by 0.03 eV per atom and volumes by 1% on average. Its competing phases and elements may have used any of our builds. Put on one zero, their energies agreed within 0.13 meV per atom in nine of ten, but about one magnetic run in fifty ended in another state."}, "notes": ["A learned potential took the relaxation's first steps, and DFT finished it. No distortion of lower symmetry was looked for, except any that an order of spins or orbitals brings, so the crystal may be unstable against one.", "The hull is built from a list of measured and predicted phases of these elements, in the same method. Most of those were relaxed by a learned potential and then loosely by DFT, which in a few left the potential's cell as it was.", "The energies of the metals with a U, and of O₂, F₂ and Cl₂, each have a shift that is fitted to measured formation enthalpies.", "In our tests on fluorides of Cr and Co, the method favoured the metal's higher valence by about 0.2 eV per metal atom, which bears on the energy above the hull.", "A label such as F1 counts that element's sites, in the structure's order.", "The formation energy is relative to Cr's fitted energy, α-rhombohedral B and F₂'s fitted energy.", "In our tests on five chlorides and bromides, the gap in r²SCAN with a U was up to 1.5 eV too narrow. We have tested no fluoride, whose gap may be several eV too narrow.", "r²SCAN+U can choose the wrong magnetic order, or give one to a crystal that really has none."], "caution": "Some of these results are doubtful; see the notes after them.", "values": {"formation_energy_eV_per_atom": -2.955, "energy_above_hull_meV_per_atom": 11, "band_gap_eV": 2.19, "gap_is_direct": true, "least_direct_gap_eV": 2.19, "density_g_per_cm3": 2.81, "volume_Å3_per_atom": 12.13, "magnetic_order": "ferromagnetic", "kind_of_order_is_decided_in_this_method": false, "net_moment_μB_per_formula_unit": 4.0, "dimensions_of_bonding": 3, "is_polar": false, "nearest_neighbours_Å": {"B–F": 1.36, "Cr–F": 2.02}, "neighbours": {"Cr": "6 F (2 at 2.02, 2 at 2.04 and 2 at 2.43 Å) [CrF₆ octahedron, uneven bonds, angles 80 to 102°]", "B": "4 F at 1.36 to 1.45 Å", "F1": "1 B at 1.36 Å", "F2": "1 B at 1.44 Å and 1 Cr at 2.04 Å (B–F–Cr 128°)", "F3": "1 B at 1.45 Å and 1 Cr at 2.02 Å (B–F–Cr 130°)", "F4": "1 B at 1.38 Å and 1 Cr at 2.43 Å (B–F–Cr 127°)"}, "lowest_mixture_of_other_formulas": [{"formula": "Cr(BF4)F", "space_group": "C2/c", "share_of_atoms": 0.636, "formation_energy_eV_per_atom": -2.914, "structure_is_from": "Alexandria"}, {"formula": "BF3", "space_group": "P2_1/c", "share_of_atoms": 0.364, "formation_energy_eV_per_atom": -3.014, "structure_is_from": "the Materials Project"}], "energy_above_that_mixture_meV_per_atom": -5}, "structure": {"cell": {"a": 9.441, "b": 6.618, "c": 9.23, "beta": 112.28}, "sites": [["Cr", "4e", 0, 0.2423, 0.25], ["B", "8f", 0.1963, 0.0189, 0.5624], ["F", "8f", 0.1377, 0.1749, 0.617], ["F", "8f", 0.1431, 0.0323, 0.3941], ["F", "8f", 0.1387, 0.4634, 0.3795], ["F", "8f", 0.1591, 0.1683, 0.1026]], "relaxed_in": "r²SCAN+U (U = 1 eV on Cr)", "before_relaxation": {"source": "a calculated one from the Alexandria database", "space_group": "C2/c", "cell": {"a": 9.839, "b": 6.654, "c": 9.452, "beta": 113.53}, "sites": [["Cr", "4e", 0, 0.237, 0.25], ["B", "8f", 0.194, 0.0214, 0.5667], ["F", "8f", 0.1362, 0.1838, 0.6128], ["F", "8f", 0.143, 0.0249, 0.3989], ["F", "8f", 0.1443, 0.4635, 0.3713], ["F", "8f", 0.1557, 0.1628, 0.1108]]}}, "notes_on_the_results": {"notes": ["The lowest orders that were compared lie within 1 meV per magnetic atom of each other, so in this method the crystal would order only below about 10 K, if at all, unless other pairs of spins couple more strongly.", "Through its 6 F, Cr shares corners with 6 B. Through its 4 F, B shares corners with 3 Cr.", "The crystal lies 11 meV per atom above another structure of this formula, one from our own calculations in space group C2/m. That structure has a formation energy of −2.965 eV per atom and 11.9 Å³ per atom, and is listed with 11 atoms in its primitive cell. On its own mesh of k-points, that structure's gap is 2.2 eV in r²SCAN+U (a full calculation may find another magnetic order, and a gap that differs by about 1 eV).", "The magnetic order is undecided, since the lowest states are too close to rank with confidence.", "The gap depends on the order: in r²SCAN+U and on the same k-points, another state, with opposed spins and no net moment, has a gap that is 0.08 eV wider.", "Occupations of the d shells' natural orbitals, out of 1 for each spin, with U = 1 eV on Cr: Cr, majority 0.99 × 2, 0.98, 0.97, 0.15 and minority 0.11, 0.05, 0.04, 0.02 × 2.", "The electrons with a U may settle in several states, and this is the lowest that a search found in this cell.", "The band gap is direct, at Γ. Both edges of the gap belong to the majority spin. The conduction bands are as low at a point near k = (0, 0.42, 0), to within 0.01 eV. Here k is in the reciprocal axes of the conventional cell."]}, "run_times": {"relaxation_and_ground_state": ["The learned potential PET-OMat, first guess at the structure, which DFT may not use (22 atoms): 8 s on 4 vCPUs (AMD EPYC).", "r²SCAN+U single point, 16 runs (spin-polarised): from 7 s (22 atoms, 48 k-points, light settings) to 17 s (44 atoms, 32 k-points, light settings) on 16 vCPUs (AMD EPYC), summing to 3.2 min.", "r²SCAN+U single point, 2 runs (22 atoms, 24 k-points, spin-polarised, light settings): 15 s each on 4 vCPUs (AMD EPYC).", "r²SCAN+U search for the lowest filling of the orbitals, 2 runs (22 atoms, 15 k-points, spin-polarised, light settings): 14 s each on 4 vCPUs (AMD EPYC).", "r²SCAN+U relaxation, 6 runs (spin-polarised): from 16 s (22 atoms, 48 k-points, 5 steps) to 69 s (44 atoms, 84 k-points, 2 steps) on 16 vCPUs (AMD EPYC), summing to 3.1 min.", "r²SCAN+U single point with band energies, 2 runs (22 atoms, 168 k-points, spin-polarised): 18 s (bands at 14 k-points) and 29 s (bands at 78 k-points) on 16 vCPUs (AMD EPYC).", "Together these used 2.0 vCPU-hours."]}}